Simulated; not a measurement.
{"formula": "Ba3MoO6", "space_group": "R-3", "property": "Bader charges", "method": {"name": "r²SCAN, with Bader's analysis of the density", "program": "our DFT code", "known_error": "In our tests on over 100 crystals, our DFT code's and VASP's mean charges of an element differed by 0.01 e in the median, and by about 0.3 e at most, in perchlorates, where our DFT code's match a calculation with all the electrons."}, "notes": ["A Bader charge is not an oxidation state: in a salt it's usually smaller, and in an alloy it also counts how the atoms share the space.", "Our own script averages the atoms' charges, and gives any maximum of the density on a bond between two like atoms of a non-metal or metalloid to those atoms.", "The remaining notes are on the crystal's structure and ground state.", "The gap in r²SCAN is typically 20 to 30% too narrow, by our tests."], "values": {"mean_charges_e": {"Ba": 1.58, "Mo": 2.86, "O": -1.26}, "mean_basin_volumes_Å3": {"Ba": 25.8, "Mo": 8.6, "O": 16.3}}, "structure": {"cell": {"a": 10.305, "c": 11.999}, "sites": [["Ba", "18f", 0.0401, 0.2692, 0.2064], ["Mo", "3a", 0, 0, 0], ["Mo", "3b", 0, 0, 0.5], ["O", "18f", 0.0249, 0.1635, 0.9059], ["O", "18f", 0.0225, 0.1674, 0.4104]], "relaxed_in": "r²SCAN", "starting_structure": "a calculated one from the Alexandria database"}, "ground_state": {"method": "r²SCAN", "program": "our DFT code", "energy_above_hull_meV_per_atom": 60, "magnetic_order": "none"}, "notes_on_the_results": {"notes": ["The remaining notes are on the crystal's structure and ground state.", "Another structure of this formula, one from Alexandria in space group P2_1/c, lies 37 meV per atom below the crystal."]}, "run_times": {"this_property": ["Our DFT code, r²SCAN single point with Bader charges (20 atoms, 112 k-points): 15 s on 16 vCPUs (AMD EPYC)."]}}